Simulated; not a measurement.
{"series": "Ions by the loss of SMe from MCl2(SMe), in the gas", "what_changes": "the central atom, M", "about": "These values are gathered from the members' own records, and the series may have further members that aren't given here. A pair of members is compared in the methods that have both. The methods disagree on it if two put it in opposite orders, each by more than any stated margin, and it's otherwise too close to tell if one is within that margin. Signs are counted likewise. A percentage is null where the mean size is within the margin. Agreement between methods doesn't show that they're right.", "quantities": [{"quantity": "the threshold at 0 K of dissociative attachment, with the electron on what is lost, in eV", "methods_and_checks": ["A threshold is the least energy that an electron has to bring for the parts at rest, with no barrier or resonance calculated, and a negative one means that the step gives out energy. Single points in PySCF, in a triple-zeta basis with diffuse functions (quadruple zeta for CCSD(T)), on ωB97X-D3(BJ) structures, with a shared spin–orbit shift and, unless the value is vertical, zero-point energy. A member may never have been made. Each ion has the lowest form that any start reached. Other isomers weren't searched for, and may lie lower. Thresholds of attachment aren't checked against measurements."], "members": [{"member": "e⁻ + ScCl2(SMe) → ScCl2 + SMe⁻", "note": "ωB97M-V is 0.41 eV from CCSD(T) for this value, so the main value is unsure.", "ωB97M-V": 1.81, "PBE0-D3(BJ)": 2.05, "r²SCAN-D4": 2.06, "B2GP-PLYP-D3(BJ)": 2.16, "CCSD(T)": 2.21}, {"member": "e⁻ + YCl2(SMe) → YCl2 + SMe⁻", "ωB97M-V": 1.97, "PBE0-D3(BJ)": 1.99, "r²SCAN-D4": 2.0, "B2GP-PLYP-D3(BJ)": 2.0, "CCSD(T)": 1.97}, {"member": "e⁻ + LaCl2(SMe) → LaCl2 + SMe⁻", "note": "LaCl2(SMe) has 1 further La–H contact at a bonding distance (2.73 Å).", "ωB97M-V": 2.0, "PBE0-D3(BJ)": 1.97, "r²SCAN-D4": 1.92, "B2GP-PLYP-D3(BJ)": 2.0, "CCSD(T)": 1.93}, {"member": "e⁻ + BCl2(SMe) → BCl2 + SMe⁻", "ωB97M-V": 2.69, "PBE0-D3(BJ)": 2.66, "r²SCAN-D4": 2.52, "B2GP-PLYP-D3(BJ)": 2.66, "CCSD(T)": 2.63}, {"member": "e⁻ + AlCl2(SMe) → AlCl2 + SMe⁻", "ωB97M-V": 2.03, "PBE0-D3(BJ)": 1.96, "r²SCAN-D4": 1.92, "B2GP-PLYP-D3(BJ)": 2.02, "CCSD(T)": 2.01}, {"member": "e⁻ + GaCl2(SMe) → GaCl2 + SMe⁻", "ωB97M-V": 1.44, "PBE0-D3(BJ)": 1.5, "r²SCAN-D4": 1.46, "B2GP-PLYP-D3(BJ)": 1.56, "CCSD(T)": 1.54}, {"member": "e⁻ + InCl2(SMe) → InCl2 + SMe⁻", "ωB97M-V": 1.0, "PBE0-D3(BJ)": 1.02, "r²SCAN-D4": 0.95, "B2GP-PLYP-D3(BJ)": 1.05, "CCSD(T)": 1.03}, {"member": "e⁻ + SiCl2(SMe) → SiCl2 + SMe⁻", "ωB97M-V": -0.04, "PBE0-D3(BJ)": 0.38, "r²SCAN-D4": 0.44, "B2GP-PLYP-D3(BJ)": 0.23, "CCSD(T)": 0.08}, {"member": "e⁻ + PCl2(SMe) → PCl2 + SMe⁻", "ωB97M-V": 0.88, "PBE0-D3(BJ)": 0.92, "r²SCAN-D4": 0.84, "B2GP-PLYP-D3(BJ)": 0.89, "CCSD(T)": 0.85}, {"member": "e⁻ + AsCl2(SMe) → AsCl2 + SMe⁻", "ωB97M-V": 0.66, "PBE0-D3(BJ)": 0.78, "r²SCAN-D4": 0.72, "B2GP-PLYP-D3(BJ)": 0.76, "CCSD(T)": 0.69}, {"member": "e⁻ + SbCl2(SMe) → SbCl2 + SMe⁻", "ωB97M-V": 0.69, "PBE0-D3(BJ)": 0.82, "r²SCAN-D4": 0.76, "B2GP-PLYP-D3(BJ)": 0.81, "CCSD(T)": 0.73}], "agreement": {"margin": 0.05, "all methods": {"on_each_member's_sign": {"agree": 10, "disagree": 0, "too_close_to_tell": 1}, "on_each_pair's_order": {"agree": 48, "disagree": 4, "too_close_to_tell": 3}}, "PBE0-D3(BJ) against ωB97M-V": {"on_each_member's_sign": {"agree": 10, "disagree": 0, "too_close_to_tell": 1}, "on_each_pair's_order": {"agree": 48, "disagree": 3, "too_close_to_tell": 4}, "mean_difference": 0.0836, "mean_absolute_difference_as_percent_of_the_mean_size": 7.8, "mean_absolute_difference_in_changes_between_members_as_percent_of_their_mean_size": 16.3}, "r²SCAN-D4 against ωB97M-V": {"on_each_member's_sign": {"agree": 10, "disagree": 0, "too_close_to_tell": 1}, "on_each_pair's_order": {"agree": 48, "disagree": 4, "too_close_to_tell": 3}, "mean_difference": 0.0418, "mean_absolute_difference_as_percent_of_the_mean_size": 8.9, "mean_absolute_difference_in_changes_between_members_as_percent_of_their_mean_size": 20.8}, "B2GP-PLYP-D3(BJ) against ωB97M-V": {"on_each_member's_sign": {"agree": 10, "disagree": 0, "too_close_to_tell": 1}, "on_each_pair's_order": {"agree": 48, "disagree": 3, "too_close_to_tell": 4}, "mean_difference": 0.0918, "mean_absolute_difference_as_percent_of_the_mean_size": 7.2, "mean_absolute_difference_in_changes_between_members_as_percent_of_their_mean_size": 14.1}, "CCSD(T) against ωB97M-V": {"on_each_member's_sign": {"agree": 10, "disagree": 0, "too_close_to_tell": 1}, "on_each_pair's_order": {"agree": 48, "disagree": 3, "too_close_to_tell": 4}, "mean_difference": 0.0491, "mean_absolute_difference_as_percent_of_the_mean_size": 5.9, "mean_absolute_difference_in_changes_between_members_as_percent_of_their_mean_size": 13.9}}}, {"quantity": "the threshold at 0 K of dissociative ionisation, in eV", "methods_and_checks": ["A threshold is the least energy that an electron has to bring for the parts at rest, with no barrier or resonance calculated, and a negative one means that the step gives out energy. Single points in PySCF, in a triple-zeta basis with diffuse functions (quadruple zeta for CCSD(T)), on ωB97X-D3(BJ) structures, with a shared spin–orbit shift and, unless the value is vertical, zero-point energy. A member may never have been made. Each ion has the lowest form that any start reached. Other isomers weren't searched for, and may lie lower. The check that follows covers only the members that are marked as within it. On 16 measured thresholds of dissociative ionisation (of halomethanes, three hydrides and three carbonyls), ωB97M-V is off by a mean of 0.25 eV (2.1%), which passes the limit of 3% that was set beforehand, as do its trends."], "members": [{"member": "e⁻ + ScCl2(SMe) → ScCl2⁺ + SMe + 2 e⁻", "ωB97M-V": 10.78, "PBE0-D3(BJ)": 10.75, "r²SCAN-D4": 10.69, "B2GP-PLYP-D3(BJ)": 10.89, "CCSD(T)": 10.94}, {"member": "e⁻ + YCl2(SMe) → YCl2⁺ + SMe + 2 e⁻", "ωB97M-V": 10.33, "PBE0-D3(BJ)": 10.26, "r²SCAN-D4": 10.22, "B2GP-PLYP-D3(BJ)": 10.35, "CCSD(T)": 10.41}, {"member": "e⁻ + LaCl2(SMe) → LaCl2⁺ + SMe + 2 e⁻", "note": "LaCl2(SMe) has 1 further La–H contact at a bonding distance (2.73 Å).", "ωB97M-V": 9.65, "PBE0-D3(BJ)": 9.6, "r²SCAN-D4": 9.55, "B2GP-PLYP-D3(BJ)": 9.68, "CCSD(T)": 9.68}, {"member": "e⁻ + BCl2(SMe) → BCl2⁺ + SMe + 2 e⁻", "ωB97M-V": 11.69, "PBE0-D3(BJ)": 11.79, "r²SCAN-D4": 11.7, "B2GP-PLYP-D3(BJ)": 11.69, "CCSD(T)": 11.78}, {"member": "e⁻ + AlCl2(SMe) → AlCl2⁺ + SMe + 2 e⁻", "ωB97M-V": 11.56, "PBE0-D3(BJ)": 11.59, "r²SCAN-D4": 11.57, "B2GP-PLYP-D3(BJ)": 11.56, "CCSD(T)": 11.64}, {"member": "e⁻ + GaCl2(SMe) → GaCl2⁺ + SMe + 2 e⁻", "ωB97M-V": 11.37, "PBE0-D3(BJ)": 11.37, "r²SCAN-D4": 11.43, "B2GP-PLYP-D3(BJ)": 11.39, "CCSD(T)": 11.46}, {"member": "e⁻ + InCl2(SMe) → InCl2⁺ + SMe + 2 e⁻", "ωB97M-V": 10.89, "PBE0-D3(BJ)": 10.85, "r²SCAN-D4": 10.89, "B2GP-PLYP-D3(BJ)": 10.91, "CCSD(T)": 10.95}, {"member": "e⁻ + SiCl2(SMe) → SiCl2⁺ + SMe + 2 e⁻", "ωB97M-V": 11.39, "PBE0-D3(BJ)": 11.54, "r²SCAN-D4": 11.47, "B2GP-PLYP-D3(BJ)": 11.45, "CCSD(T)": 11.51}, {"member": "e⁻ + PCl2(SMe) → PCl2⁺ + SMe + 2 e⁻", "ωB97M-V": 11.17, "PBE0-D3(BJ)": 11.31, "r²SCAN-D4": 11.23, "B2GP-PLYP-D3(BJ)": 11.21, "CCSD(T)": 11.25}, {"member": "e⁻ + AsCl2(SMe) → AsCl2⁺ + SMe + 2 e⁻", "ωB97M-V": 11.06, "PBE0-D3(BJ)": 11.14, "r²SCAN-D4": 11.08, "B2GP-PLYP-D3(BJ)": 11.08, "CCSD(T)": 11.1}, {"member": "e⁻ + SbCl2(SMe) → SbCl2⁺ + SMe + 2 e⁻", "ωB97M-V": 10.82, "PBE0-D3(BJ)": 10.84, "r²SCAN-D4": 10.79, "B2GP-PLYP-D3(BJ)": 10.81, "CCSD(T)": 10.81}], "agreement": {"margin": 0.05, "all methods": {"on_each_member's_sign": {"agree": 11, "disagree": 0}, "on_each_pair's_order": {"agree": 50, "disagree": 1, "too_close_to_tell": 4}}, "PBE0-D3(BJ) against ωB97M-V": {"on_each_member's_sign": {"agree": 11, "disagree": 0}, "on_each_pair's_order": {"agree": 51, "disagree": 0, "too_close_to_tell": 4}, "mean_difference": 0.03, "mean_absolute_difference_as_percent_of_the_mean_size": 0.6, "mean_absolute_difference_in_changes_between_members_as_percent_of_their_mean_size": 13.8}, "r²SCAN-D4 against ωB97M-V": {"on_each_member's_sign": {"agree": 11, "disagree": 0}, "on_each_pair's_order": {"agree": 53, "disagree": 0, "too_close_to_tell": 2}, "mean_difference": -0.00818, "mean_absolute_difference_as_percent_of_the_mean_size": 0.5, "mean_absolute_difference_in_changes_between_members_as_percent_of_their_mean_size": 11.7}, "B2GP-PLYP-D3(BJ) against ωB97M-V": {"on_each_member's_sign": {"agree": 11, "disagree": 0}, "on_each_pair's_order": {"agree": 52, "disagree": 0, "too_close_to_tell": 3}, "mean_difference": 0.0282, "mean_absolute_difference_as_percent_of_the_mean_size": 0.3, "mean_absolute_difference_in_changes_between_members_as_percent_of_their_mean_size": 5.3}, "CCSD(T) against ωB97M-V": {"on_each_member's_sign": {"agree": 11, "disagree": 0}, "on_each_pair's_order": {"agree": 52, "disagree": 0, "too_close_to_tell": 3}, "mean_difference": 0.0745, "mean_absolute_difference_as_percent_of_the_mean_size": 0.7, "mean_absolute_difference_in_changes_between_members_as_percent_of_their_mean_size": 7.7}}}, {"quantity": "the threshold at 0 K of dissociative attachment, with the electron on what remains, in eV", "methods_and_checks": ["A threshold is the least energy that an electron has to bring for the parts at rest, with no barrier or resonance calculated, and a negative one means that the step gives out energy. Single points in PySCF, in a triple-zeta basis with diffuse functions (quadruple zeta for CCSD(T)), on ωB97X-D3(BJ) structures, with a shared spin–orbit shift and, unless the value is vertical, zero-point energy. A member may never have been made. Each ion has the lowest form that any start reached. Other isomers weren't searched for, and may lie lower. Thresholds of attachment aren't checked against measurements."], "members": [{"member": "e⁻ + ScCl2(SMe) → ScCl2⁻ + SMe", "note": "In the reference determinant of CCSD(T), ScCl2⁻ is a mixture of spins (⟨S²⟩ is 0.34, against 0.00 for a pure singlet), which makes CCSD(T) less sure.", "ωB97M-V": 2.04, "PBE0-D3(BJ)": 2.24, "r²SCAN-D4": 2.32, "B2GP-PLYP-D3(BJ)": 2.26, "CCSD(T)": 2.26}, {"member": "e⁻ + YCl2(SMe) → YCl2⁻ + SMe", "ωB97M-V": 2.18, "PBE0-D3(BJ)": 2.33, "r²SCAN-D4": 2.51, "B2GP-PLYP-D3(BJ)": 2.2, "CCSD(T)": 2.13}, {"member": "e⁻ + LaCl2(SMe) → LaCl2⁻ + SMe", "note": "LaCl2(SMe) has 1 further La–H contact at a bonding distance (2.73 Å).", "ωB97M-V": 2.51, "PBE0-D3(BJ)": 2.54, "r²SCAN-D4": 2.42, "B2GP-PLYP-D3(BJ)": 2.46, "CCSD(T)": 2.28}, {"member": "e⁻ + BCl2(SMe) → BCl2⁻ + SMe", "ωB97M-V": 3.06, "PBE0-D3(BJ)": 3.18, "r²SCAN-D4": 3.13, "B2GP-PLYP-D3(BJ)": 3.16, "CCSD(T)": 3.0}, {"member": "e⁻ + AlCl2(SMe) → AlCl2⁻ + SMe", "ωB97M-V": 1.4, "PBE0-D3(BJ)": 1.42, "r²SCAN-D4": 1.53, "B2GP-PLYP-D3(BJ)": 1.5, "CCSD(T)": 1.47}, {"member": "e⁻ + GaCl2(SMe) → GaCl2⁻ + SMe", "ωB97M-V": 0.13, "PBE0-D3(BJ)": 0.22, "r²SCAN-D4": 0.22, "B2GP-PLYP-D3(BJ)": 0.25, "CCSD(T)": 0.24}, {"member": "e⁻ + InCl2(SMe) → InCl2⁻ + SMe", "ωB97M-V": -0.51, "PBE0-D3(BJ)": -0.5, "r²SCAN-D4": -0.55, "B2GP-PLYP-D3(BJ)": -0.56, "CCSD(T)": -0.53}, {"member": "e⁻ + SiCl2(SMe) → SiCl2⁻ + SMe", "ωB97M-V": 0.69, "PBE0-D3(BJ)": 0.78, "r²SCAN-D4": 0.8, "B2GP-PLYP-D3(BJ)": 0.79, "CCSD(T)": 0.72}, {"member": "e⁻ + PCl2(SMe) → PCl2⁻ + SMe", "ωB97M-V": 1.05, "PBE0-D3(BJ)": 1.14, "r²SCAN-D4": 1.12, "B2GP-PLYP-D3(BJ)": 1.08, "CCSD(T)": 1.03}, {"member": "e⁻ + AsCl2(SMe) → AsCl2⁻ + SMe", "note": "The methods disagree on the spin of AsCl2⁻: the triplet is lower in r²SCAN-D4, by up to 0.04 eV. The relaxed AsCl2⁻ is taken as the singlet in every method.", "ωB97M-V": 0.69, "PBE0-D3(BJ)": 0.82, "r²SCAN-D4": 0.81, "B2GP-PLYP-D3(BJ)": 0.78, "CCSD(T)": 0.7}, {"member": "e⁻ + SbCl2(SMe) → SbCl2⁻ + SMe", "note": "The methods disagree on the spin of SbCl2⁻: the triplet is lower in PBE0-D3(BJ) and r²SCAN-D4, by up to 0.10 eV. The relaxed SbCl2⁻ is taken as the singlet in every method.", "ωB97M-V": 0.61, "PBE0-D3(BJ)": 0.72, "r²SCAN-D4": 0.73, "B2GP-PLYP-D3(BJ)": 0.71, "CCSD(T)": 0.64}], "agreement": {"margin": 0.05, "all methods": {"on_each_member's_sign": {"agree": 11, "disagree": 0}, "on_each_pair's_order": {"agree": 51, "disagree": 2, "too_close_to_tell": 2}}, "PBE0-D3(BJ) against ωB97M-V": {"on_each_member's_sign": {"agree": 11, "disagree": 0}, "on_each_pair's_order": {"agree": 54, "disagree": 0, "too_close_to_tell": 1}, "mean_difference": 0.0945, "mean_absolute_difference_as_percent_of_the_mean_size": 7.0, "mean_absolute_difference_in_changes_between_members_as_percent_of_their_mean_size": 5.2}, "r²SCAN-D4 against ωB97M-V": {"on_each_member's_sign": {"agree": 11, "disagree": 0}, "on_each_pair's_order": {"agree": 53, "disagree": 1, "too_close_to_tell": 1}, "mean_difference": 0.108, "mean_absolute_difference_as_percent_of_the_mean_size": 9.8, "mean_absolute_difference_in_changes_between_members_as_percent_of_their_mean_size": 10.4}, "B2GP-PLYP-D3(BJ) against ωB97M-V": {"on_each_member's_sign": {"agree": 11, "disagree": 0}, "on_each_pair's_order": {"agree": 53, "disagree": 1, "too_close_to_tell": 1}, "mean_difference": 0.0709, "mean_absolute_difference_as_percent_of_the_mean_size": 6.6, "mean_absolute_difference_in_changes_between_members_as_percent_of_their_mean_size": 6.8}, "CCSD(T) against ωB97M-V": {"on_each_member's_sign": {"agree": 11, "disagree": 0}, "on_each_pair's_order": {"agree": 52, "disagree": 1, "too_close_to_tell": 2}, "mean_difference": 0.00818, "mean_absolute_difference_as_percent_of_the_mean_size": 5.7, "mean_absolute_difference_in_changes_between_members_as_percent_of_their_mean_size": 9.7}}}]}